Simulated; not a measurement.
{"formula": "Sb2Te2Se", "space_group": "R-3m", "property": "surface energy and band edges", "of": {"face": "(0 1 -1 11)", "termination": "Te, with Sb at 0.64 Å beneath it as cut"}, "method": {"name": "r²SCAN+rVV10 on a slab, with HSE06 for the band edges that are marked so", "program": "dft", "known_error": "In our tests on ten faces, ionisation energies were on average 0.4 eV off in HSE06 and 0.8 in r²SCAN, and up to 1.1 and 1.7 too low (MgO), and seven faces' affinities 0.3 and 0.4 eV off on average, and up to 0.9 and 1.2; the surface energy is untested."}, "notes": ["Layers, chains or molecules can stay where the learned potential left them, with forces under the limit, so the outer atoms' moves are unsure.", "The cut isn't flat, but goes round some atoms.", "The cut breaks 2.8 Sb–Se (3.01 Å) and 2.8 Sb–Te (2.98 Å) bonds per nm², for the two new faces together.", "The slab is bare and stoichiometric. A learned potential (PET-OMat) chose its cut and starting positions, from which r²SCAN+rVV10 relaxed it, with its middle held. A reconstruction may have been missed.", "The remaining notes are on the crystal's structure and ground state.", "The ground state's two gaps alone don't show whether spin–orbit coupling has inverted the bands.", "Without spin–orbit coupling, a narrow gap in r²SCAN+rVV10 of a compound of Sb, Te, Hg or Tl can be too wide as well as too narrow.", "With spin–orbit coupling a gap in r²SCAN+rVV10 is usually too narrow, unless the bands are inverted, so it needn't be nearer the real one than the gap without."], "caution": "Some of these results are doubtful; see the notes after them.", "structure": {"cell": {"a": 4.199, "c": 30.501}, "sites": [["Sb", "6c", 0, 0, 0.3919], ["Te", "6c", 0, 0, 0.218], ["Se", "3a", 0, 0, 0]], "relaxed_in": "r²SCAN+rVV10", "starting_structure": "a measured one from the Crystallography Open Database", "slab": {"atoms": 45, "thickness_A": 19.8, "surface_cell": {"a": 4.2, "b": 16.9, "gamma": 82.9}}}, "values": {"surface_energy_J_per_m2": 0.31, "ionisation_energy_eV": 4.54, "electron_affinity_eV": 4.36, "ionisation_energy_hse06_eV": 4.62, "electron_affinity_hse06_eV": 4.27, "gap_at_face_eV": 0.19, "tensile_surface_stress_averaged_over_directions_N_per_m": 0.0, "outer_atoms_move_out_from_slab_middle_A": {"Te": -0.05}}, "ground_state": {"method": "r²SCAN+rVV10", "program": "dft", "energy_above_hull_meV_per_atom": 0, "magnetic_order": "none"}, "notes_on_the_results": {"notes": ["The values leave out spin–orbit coupling, which takes the crystal's gap from 0.19 to 0.08 eV, and can move both band edges. If it inverts the bands, the real face may have states that cross the gap.", "The remaining notes are on the crystal's structure and ground state.", "Learned potentials relaxed some other structures of this formula and put them higher, and DFT didn't calculate them, so one may still be lower."]}, "run_times": {"this_property": ["The learned potential PET-OMat, first guess at the structure, which DFT may not use (5 atoms): 11 s on 4 vCPUs (AMD EPYC).", "The learned potential PET-OMat, screening and relaxations of candidate slabs, 3 runs (at most 128 atoms): from 27 s (1 face) to 85 s (14 faces) on 16 vCPUs (Intel Xeon), summing to 2.6 min.", "r²SCAN+rVV10 relaxation in a fixed cell, 6 runs (cell with vacuum): from 24 s (15 atoms, 36 k-points, 2 steps) to 12 min (45 atoms, 12 k-points, 5 steps) on 16 vCPUs (AMD EPYC), summing to 31 min.", "r²SCAN+rVV10 single point, 6 runs: from 10 s (5 atoms, 196 k-points) to 29 s (15 atoms, 49 k-points, cell with vacuum) on 4 vCPUs (AMD EPYC), summing to 1.8 min.", "r²SCAN+rVV10 single point, 6 runs (cell with vacuum): from 62 s (30 atoms, 8 k-points) to 3.9 min (45 atoms, 14 k-points) on 16 vCPUs (AMD EPYC), summing to 11 min.", "r²SCAN+rVV10 single point with band energies, 3 runs (cell with vacuum): from 23 s (15 atoms, 49 k-points, bands at 16 k-points) to 9.5 min (45 atoms, 14 k-points, bands at 26 k-points) on 16 vCPUs (AMD EPYC), summing to 14 min.", "r²SCAN+rVV10 single point with band energies, 2 runs (5 atoms, bands at 1 k-point): 7 s (100 k-points) and 7 s (121 k-points) on 4 vCPUs (AMD EPYC).", "HSE06 single point with band energies, 4 runs (5 atoms, 100 k-points): from 28 s (bands at 3 k-points) to 53 s (bands at 4 k-points) on 16 vCPUs (AMD EPYC), summing to 2.5 min.", "HSE06 single point, 3 runs (cell with vacuum): from 44 s (10 atoms, 16 k-points) to 2.5 h (30 atoms, 8 k-points) on 16 vCPUs (AMD EPYC), summing to 3.3 h.", "Together these used 68 vCPU-hours.", "These runs were for 3 cuts of its faces together."]}}